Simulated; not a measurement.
{"formula": "MgAg8Sn2", "space_group": "C2/m", "property": "electric field gradients and quadrupole couplings", "method": {"name": "r²SCAN", "program": "dft", "known_error": "In our tests on 74 crystals, 83 quadrupole couplings of various elements lay typically 10% from the measured ones, and within 25% four times in five, though small ones can be far off."}, "notes": ["The gradients are for atoms at rest. Vzz is the tensor's principal value of largest size. A coupling is the size of eQVzz/h, for the isotope's tabulated quadrupole moment Q (Stone, IAEA, INDC(NDS)-0833, 2021). A site's number counts its element's sites in the structure's order.", "Spin–orbit coupling is left out, which can move the gradients at and beside Sn. In our tests it moved some heavy elements' by next to nothing, and Bi's in Bi₂Se₃ by over half.", "The remaining notes are on the crystal's structure and ground state.", "r²SCAN puts grey tin, the reference for Sn, about 0.1 eV per atom too far below white tin, the metal (against the real difference in Mehl et al., arXiv:2010.07168). So a metal's formation energy can be about 0.1 eV too high for each Sn atom, as our fit to measured intermetallics also finds, with a wide scatter. That changes its energy above the hull only where elemental Sn is a competing phase."], "caution": "Some of these results are doubtful; see the notes after them.", "values": {"sites": {"Mg": {"Vzz_1e21_V_per_m2": -0.21, "asymmetry": 0.74, "Vzz_axis": "along b", "isotope": "25Mg", "quadrupole_coupling_size_MHz": 1.03, "highest_NQR_line_MHz": 0.284}, "Ag1": {"Vzz_1e21_V_per_m2": null}, "Ag2": {"Vzz_1e21_V_per_m2": 2.04, "asymmetry": 0.1}, "Ag3": {"Vzz_1e21_V_per_m2": -1.73, "asymmetry": 0.19}, "Ag4": {"Vzz_1e21_V_per_m2": -1.52, "asymmetry": 0.84}, "Sn": {"Vzz_1e21_V_per_m2": 3.25, "asymmetry": 0.82}}}, "structure": {"cell": {"a": 15.372, "b": 4.173, "c": 6.62, "beta": 105.32}, "sites": [["Mg", "2a", 0, 0, 0], ["Ag", "4i", 0.0857, 0, 0.4537], ["Ag", "4i", 0.1775, 0, 0.9176], ["Ag", "4i", 0.3688, 0, 0.8175], ["Ag", "4i", 0.4563, 0, 0.2677], ["Sn", "4i", 0.277, 0, 0.3502]], "relaxed_in": "r²SCAN", "starting_structure": "a calculated one from the Alexandria database"}, "ground_state": {"method": "r²SCAN", "program": "dft", "energy_above_hull_meV_per_atom": 41, "magnetic_order": "none"}, "notes_on_the_results": {"notes": ["In 10²¹ V/m², Vzz comes out as +0.29 (asymmetry 0.92) at Ag1. That isn't given as a value, since it changes much with the k-points.", "At Mg, a coarser mesh of k-points changes the gradient by 8%.", "At Ag2, Ag3, Ag4 and Sn, a coarser mesh of k-points may change the gradient by up to a quarter, or by 0.04 × 10²¹ V/m² where it is small.", "Where the asymmetry is near 1, Vzz's sign and axis say little."]}, "run_times": {"this_property": ["r²SCAN single point with electric field gradients, 2 runs (11 atoms): 16 s (450 k-points) and 23 s (1,024 k-points) on 16 vCPUs (AMD EPYC)."]}}